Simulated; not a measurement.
{"formula": "TiCoIn", "space_group": "Cmcm", "property": "Bader charges", "method": {"name": "r²SCAN, with Bader's analysis of the density", "program": "our DFT code", "known_error": "In our tests on over 100 crystals, our DFT code's and VASP's mean charges of an element differed by 0.01 e in the median, and by about 0.3 e at most, in perchlorates, where our DFT code's match a calculation with all the electrons."}, "notes": ["A Bader charge is not an oxidation state: in a salt it's usually smaller, and in an alloy it also counts how the atoms share the space.", "Our own script averages the atoms' charges, and gives any maximum of the density on a bond between two like atoms of a non-metal or metalloid to those atoms.", "Electrons between the atoms, as in an electride, count as an atom's unless the density has a maximum there.", "The remaining notes are on the crystal's structure and ground state.", "r²SCAN puts the magnetic metals Cr, Fe and Co too low in energy beside many of their compounds, so one that has been made can seem unstable, most of all where that element is among its competing phases.", "r²SCAN can give a metal moments that are too large, or that the real one lacks, and can choose the wrong order."], "structure": {"cell": {"a": 3.045, "b": 16.75, "c": 3.976}, "sites": [["Ti", "4c", 0, 0.0726, 0.25], ["Co", "4c", 0, 0.4538, 0.25], ["In", "4c", 0, 0.3027, 0.25]], "relaxed_in": "r²SCAN", "starting_structure": "a calculated one from the Alexandria database"}, "values": {"mean_charges_e": {"Ti": 1.32, "Co": -1.14, "In": -0.18}, "mean_basin_volumes_Å3": {"Ti": 11.1, "Co": 16.0, "In": 23.6}}, "ground_state": {"method": "r²SCAN", "program": "our DFT code", "energy_above_hull_meV_per_atom": 140, "magnetic_order": "antiferromagnetic"}, "run_times": {"this_property": ["Our DFT code, r²SCAN single point with Bader charges (6 atoms, 1,080 k-points, spin-polarised): 82 s on 16 vCPUs (Intel Xeon)."]}}